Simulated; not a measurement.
{"formula": "Tb3FeGaS7", "space_group": "P6_3", "property": "dielectric response", "method": {"name": "r²SCAN finite displacements for the vibrations and the Born charges, by forces and Berry phases, and HSE06 perturbation theory for the electronic permittivity, at 0 K, in its magnetic order and averaged over that order's domains", "program": "our DFT code", "known_error": "In our tests of this method on magnetic insulators in which HSE06 gave a value, most of them with a U, the electronic permittivity was typically 5% from the measured one (12 crystals, whose mean errors reached 10%), and the static one typically 7% (15, many measured at room temperature, whose mean errors reached 21%), but no tested crystal had 4f in the core."}, "notes": ["Perturbation theory here doesn't take r²SCAN with spin, so the electronic permittivity is HSE06's, on the same structure.", "The indices and the reflectance, at normal incidence, hold well below the gap and above the vibrations, and the polarisability is by Clausius and Mossotti's relation. A single permittivity is a mean over directions, and the single index and the reflectance follow from the mean electronic permittivity. The principal indices are listed lowest first, and the birefringence is their spread.", "Tensors have x along a and y in the plane of a and b, and a Born tensor is that of the atom at its site's listed position, with a row for each direction of the field. An element's sites are numbered in the structure's order.", "The listed frequencies are harmonic, at Γ and transverse, with each degenerate set given once. Stability away from Γ wasn't calculated.", "The static permittivity is for a cell that keeps its shape, so it leaves out any part from a piezoelectric strain.", "The remaining notes are on the crystal's structure and ground state.", "Tb is calculated as trivalent, with its 4f electrons held in the core, so their moment and levels are left out. Its PAW file is pslibrary's, regenerated with an added f projector that was set by agreement with VASP.", "r²SCAN can choose the wrong magnetic order, or give one to a crystal that really has none."], "caution": "Some of these results are doubtful; see the notes after them.", "structure": {"cell": {"a": 9.642, "c": 6.147}, "sites": [["Tb", "6c", 0.1547, 0.3772, 0], ["Fe", "2a", 0, 0, 0.3263], ["Ga", "2b", "1/3", "2/3", 0.4248], ["S", "2b", "1/3", "2/3", 0.7899], ["S", "6c", 0.0891, 0.5685, 0.2682], ["S", "6c", 0.1022, 0.2375, 0.5858]], "relaxed_in": "r²SCAN", "starting_structure": "a measured one from the Crystallography Open Database"}, "values": {"static_permittivity": 15.9, "electronic_permittivity": 6.53, "ionic_permittivity": 9.33, "refractive_index": 2.55, "principal_refractive_indices": [2.54, 2.54, 2.584], "birefringence": 0.044, "reflectance_below_the_gap": 0.191, "electronic_polarisability_Å3_per_formula_unit": 38.3, "static_permittivity_tensor": [[15.8, 0, 0], [0, 15.8, 0], [0, 0, 16.1]], "electronic_permittivity_tensor": [[6.45, 0, 0], [0, 6.45, 0], [0, 0, 6.68]], "born_charges_e": [{"site": "Tb", "mean": 4.12, "tensor": [[3.41, -0.19, 0.18], [-0.08, 5.2, 0.66], [0.13, -0.08, 3.76]]}, {"site": "Fe", "mean": 1.93, "tensor": [[1.49, -0.04, 0], [0.04, 1.49, 0], [0, 0, 2.82]]}, {"site": "Ga", "mean": 2.65, "tensor": [[2.45, 0.06, 0], [-0.06, 2.45, 0], [0, 0, 3.04]]}, {"site": "S1", "mean": -2.44, "tensor": [[-2.29, -0.01, 0], [0.01, -2.29, 0], [0, 0, -2.73]]}, {"site": "S2", "mean": -2.36, "tensor": [[-2.56, 0.25, 0.22], [0.28, -2.47, -0.1], [0.4, -0.09, -2.06]]}, {"site": "S3", "mean": -2.48, "tensor": [[-2.43, 0, 0.11], [-0.13, -2.25, -0.46], [0.07, -0.22, -2.75]]}], "infrared_active_frequencies_cm-1": [47, 77, 89, 97, 111, 125, 146, 156, 182, 185, 196, 198, 228, 229, 239, 244, 262, 292, 293, 354, 354, 389], "permittivity_that_each_adds": [0.01, 0.02, 0.17, 0.05, 0.14, 1.36, 0.14, 0.59, 0.91, 0.18, 0.81, 3.27, 0.2, 0.08, 0.36, 0.08, 0.65, 0.07, 0.0, 0.15, 0.02, 0.1], "other_optical_frequencies_cm-1": [69, 71, 84, 86, 90, 114, 118, 127, 161, 177, 186, 192, 206, 233, 246, 248, 255, 260, 271, 284, 296, 358, 362, 388], "highest_polar_longitudinal_frequency_cm-1": 403}, "ground_state": {"method": "r²SCAN", "program": "our DFT code", "energy_above_hull_meV_per_atom": 12, "magnetic_order_without_4f_moments": "antiferromagnetic", "kind_of_order_is_decided_in_this_method": false}, "notes_on_the_results": {"notes": ["Of the 9.33 that the ions add to the mean permittivity, 3.27 comes from the vibration at 198 cm⁻¹ (kinetic energy 71% S and 18% Fe), 1.36 from that at 125 cm⁻¹ (45% Tb, 26% S and 20% Fe) and 0.91 from that at 182 cm⁻¹ (76% S and 13% Fe). The lowest vibration that adds 0.1 or more is at 89 cm⁻¹ (74% Tb and 17% Fe), and adds 0.17. The polar vibrations' mean frequency, weighted by what each adds and taken over inverse squares, is 171 cm⁻¹.", "The lowest optical vibration's kinetic energy is 88% Tb and 11% S, and the highest one's 78% S and 21% Ga.", "Where the gap without exact exchange is narrow or closed, as it is here, HSE06's electronic permittivity can be far off.", "Whether it has a gap depends on its magnetic state, since it is a metal in at least one other that was tried.", "For comparison, the crystal was relaxed again and calculated wholly in PBEsol, with a U of 3.5 eV on Fe. Its volume there is 3.4% smaller. Its gap on the k-mesh is then 1.63 eV. That gives a mean electronic permittivity of 8.17 and a static one of 17.0, with the lowest vibration at 46 cm⁻¹. That relaxation, and any run in PBEsol with phonons or Berry phases, count in this record's times, but not in its values.", "The remaining notes are on the crystal's structure and ground state.", "The magnetic order is undecided, since the states that were compared may fill their orbitals differently.", "A distortion to a lower symmetry strains the crystal by up to 0.5% and shifts atoms by up to 0.04 Å, which is averaged out in the structure that is given.", "Without a U, the gap in r²SCAN of a compound with moments on an open d shell can be several times too narrow."]}, "run_times": {"this_property": ["Our DFT code, r²SCAN finite-difference Γ-point phonons with their ground state (24 atoms, 48 k-points, spin-polarised): 3.2 h on 16 vCPUs (Intel Xeon).", "Our DFT code, r²SCAN single point with Berry-phase polarisation, 73 runs (24 atoms, 96 k-points, spin-polarised): 80 s to 4.1 min each on 16 vCPUs (Intel Xeon), summing to 2.9 h.", "Our DFT code, HSE06 single point (24 atoms, 24 k-points, spin-polarised): 55 min on 16 vCPUs (Intel Xeon).", "Our DFT code, HSE06 DFPT permittivity and Born charges with their ground state (24 atoms, 24 k-points, spin-polarised): 4.5 h on 32 vCPUs (Intel Xeon).", "Our DFT code, PBEsol+U single point, 4 runs (spin-polarised): from 91 s (24 atoms, 90 k-points) to 5.6 min (48 atoms, 48 k-points) on 16 vCPUs (AMD EPYC), summing to 11 min.", "Our DFT code, PBEsol+U search for the lowest filling of the orbitals (48 atoms, 4 k-points, spin-polarised, light settings): 1.8 min on 16 vCPUs (AMD EPYC).", "Our DFT code, PBEsol+U relaxation (48 atoms, 12 k-points, spin-polarised, 8 steps): 10 min on 16 vCPUs (AMD EPYC).", "Our DFT code, PBEsol+U single point with band energies, 6 runs (24 atoms, 90 k-points, spin-polarised): from 89 s (bands at 15 k-points) to 2.6 min (bands at 108 k-points) on 16 vCPUs (AMD EPYC), summing to 13 min.", "Our DFT code, PBEsol+U DFPT Γ-point phonons, permittivity and Born charges with their ground state (24 atoms, 36 k-points, 288-point k-mesh for the field's response in a reduced basis, spin-polarised): 44 min on 32 vCPUs (AMD EPYC).", "Together these used 287 vCPU-hours."]}}